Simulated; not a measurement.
{"formula": "Mg2GeSe4", "space_group": "Pnma", "property": "a U for most anions' p and metals' d shells, and the gap", "method": {"name": "ACBN0, starting from the crystal as relaxed in r²SCAN", "program": "Octopus 16.4; Quantum ESPRESSO 7.5", "run_in": "PBEsol+U by ACBN0", "as_run": ["Octopus calculated a U, less its J, for each shell below, from its own orbitals and occupations by ACBN0, self-consistently in PBEsol, without spin or spin–orbit coupling and with no atom moved."], "by_quantity": ["band gap: PBEsol with ACBN0's U's"], "in_general": "ACBN0 gives most anions' p shells and most metals' filled or filling d shells a U, from their Hartree–Fock energy, self-consistently in PBEsol without spin–orbit coupling. Its orbitals aren't orthogonalised, which can change gaps by 1 eV. A magnet starts from its ground state's order, and its orbitals' states aren't searched. On 67 crystals, four magnetic, our tests missed measured gaps by 0.5 eV on average, and by up to 2.4. Octopus calculates the U's and the bands, and Quantum ESPRESSO checks the gap with the same U's. Our own scripts read the gaps from them."}, "notes": ["Octopus calculated a U, less its J, for each shell below, from its own orbitals and occupations by ACBN0, self-consistently in PBEsol, without spin or spin–orbit coupling and with no atom moved.", "The band edges were sought on the k-mesh, and at the ground state's own edges and nearest valleys."], "structure": {"cell": {"a": 13.503, "b": 7.856, "c": 6.341}, "sites": [["Mg", "4a", 0, 0, 0], ["Mg", "4c", 0.2312, 0.25, 0.4968], ["Ge", "4c", 0.4116, 0.25, 0.9108], ["Se", "4c", 0.0709, 0.25, 0.748], ["Se", "4c", 0.4073, 0.25, 0.2787], ["Se", "8d", 0.168, 0.5157, 0.2458]], "relaxed_in": "r²SCAN", "starting_structure": "a calculated one from the Materials Project"}, "values": {"band_gap_by_ACBN0_in_eV": 2.16, "mean_U_of_the_most_electronegative_anion's_p_shell_by_ACBN0_in_eV": 4.8}, "notes_on_the_results": {"notes": ["Hubbard U: Ge 3d 20.73, Se1 4p 4.87, Se2 4p 4.82 and Se3 4p 4.71 eV. No other shell gets one. A state counts towards a U by its share on that shell, so the U is smaller, often by half, where the shell's band mixes with another.", "Band gap: those U's give 2.16 eV (Quantum ESPRESSO, which checks it, gives 2.20 eV). It is indirect, and the least direct one is 2.32 eV. In plain PBEsol, on the same structure, the gap is 1.40 eV."]}, "run_times": {"this_calculation": ["Octopus, PBEsol ACBN0 self-consistent DFT+U ground state with a second run without U (28 atoms, 16 k-points, 38×46×80 real-space grid): 2.2 h on 32 vCPUs (Intel Xeon)."]}}